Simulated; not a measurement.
{"formula": "Sc5Co2PdIn2", "space_group": "P4/mbm", "property": "plasma frequency and Fermi velocity", "method": {"name": "r²SCAN", "program": "The DFT code and BoltzTraP2 26.3.1", "known_error": "In our tests on 28 metals, its plasma frequencies missed the measured ones by 13% in the median and were mostly too high, most of all in the magnets Fe and FeSn, at 1.7 and 2.6 times the measured."}, "notes": ["BoltzTraP2 interpolated the bands from 1700 irreducible k-points. The sums over the Fermi surface are at 300 K, without spin–orbit coupling. The plasma frequency is Drude's, unscreened. All electrons are taken to have one mean free path λ, which isn't calculated. Correlations that make electrons heavier are left out.", "These are the figures of the magnetic order that is given, and can change much with that order.", "The remaining notes are on the crystal's structure and ground state.", "r²SCAN puts the magnetic metals Cr, Fe and Co too low in energy beside many of their compounds, so one that has been made can seem unstable, most of all where that element is among its competing phases.", "r²SCAN can give a metal moments that are too large, or that the real one lacks, and can choose the wrong order."], "caution": "The crystal's structure or ground state is in some doubt; see the notes after the results.", "values": {"plasma_frequency_eV": 2.47, "rms_fermi_velocity_1e5_m_per_s": 2.81, "resistivity_times_mean_free_path_1e-16_ohm_m2": 26.4, "lowest_plasma_frequency_eV": 2.1, "highest_plasma_frequency_eV": 3.08, "resistivity_times_mean_free_path_along_best_axis_1e-16_ohm_m2": 21.4, "resistivity_times_mean_free_path_along_worst_axis_1e-16_ohm_m2": 29.9}, "structure": {"cell": {"a": 10.863, "c": 3.247}, "sites": [["Sc", "2c", 0, 0.5, 0.5], ["Sc", "8j", 0.071, 0.2027, 0.5], ["Co", "4g", 0.3676, 0.8676, 0], ["Pd", "2a", 0, 0, 0], ["In", "4g", 0.1738, 0.6738, 0]], "relaxed_in": "r²SCAN", "starting_structure": "a calculated one from the Alexandria database"}, "ground_state": {"method": "r²SCAN", "program": "dft", "energy_above_hull_meV_per_atom": 114, "magnetic_order": "antiferromagnetic", "kind_of_order_is_decided_in_this_method": false}, "notes_on_the_results": {"notes": ["The plasma frequency is 2.10 eV in the ab plane and 3.08 along c, with a root mean square of 2.47. On their own k-mesh, these sums have 0.57 states per eV and atom at the Fermi level.", "The resistivity times λ is 29.9 × 10⁻¹⁶ Ω m² in the ab plane and 21.4 along c, with a harmonic mean of 26.4.", "The remaining notes are on the crystal's structure and ground state.", "The magnetic order is undecided, since the lowest states are too close to rank with confidence."]}, "run_times": {"this_property": ["r²SCAN single point with band energies, 14 runs (20 atoms, 256 k-points, spin-polarised): from 39 s (bands at 44 k-points) to 4.8 min (bands at 320 k-points) on 16 vCPUs, summing to 31 min.", "BoltzTraP2, band interpolation and Boltzmann transport, 5 runs (20 atoms): from 4 s (18 bands, 44 irreducible k-points) to 24 s (20 bands, 1,700 irreducible k-points) on 4 vCPUs (AMD EPYC), summing to 48 s.", "Together these used 8.4 vCPU-hours."]}}